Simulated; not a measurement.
{"formula": "Cu2Al2TeSe3", "space_group": "C2", "property": "point defect", "of": {"defect": "Te vacancy"}, "method": {"name": "DD-RSH-CAM supercell at one k-point, with the atoms held where r²SCAN left them after a search in PBEsol, and corrected for its size", "program": "VASP 6.6.1, with our DFT code for the band gap and the permittivities, and pydefect 0.10.1 for the correction", "known_error": "Seven anion vacancies' levels were 0.2 eV from measured ones on average."}, "notes": ["Charges from +2 to −2 were calculated, in a supercell of 48 atoms whose images lie 10.7 Å apart. There, at one mean-value k-point, away from Γ, VASP relaxed 13 defect structures with PBEsol, and then, with r²SCAN, the best at each charge that the defect held. A relaxation stops, often at its first step in the second functional, once it is predicted to gain under 4 meV more in the first or 8 meV in the second, and that gain is counted. One that runs out of steps may have up to 50 meV left. The size correction (after Kumagai and Oba) uses a static permittivity of 9.1 to 9.6 by axis.", "Only the nearest neighbours are listed, so longer bonds may be left out.", "The remaining notes are on the crystal's structure and ground state.", "r²SCAN puts Cu's and Ag's filled d levels too high, so such a compound's gap is typically 0.6 to 1.1 eV too narrow, and can close."], "caution": "Some of these results are doubtful; see the notes after them.", "values": {"host_band_gap_eV": 2.7, "stable_charges": [2, 0, -1, -2], "transition_levels": [{"charges": "+2/0", "above_valence_band_eV": 0.67, "below_conduction_band_eV": 2.03}, {"charges": "0/-1", "above_valence_band_eV": 2.03, "below_conduction_band_eV": 0.67}, {"charges": "-1/-2", "above_valence_band_eV": 2.14, "below_conduction_band_eV": 0.57}]}, "structure": {"cell": {"a": 12.59, "b": 5.707, "c": 5.71, "beta": 116.33}, "sites": [["Cu", "4c", 0.1308, 0, 0.8678], ["Al", "4c", 0.1294, 0.5241, 0.3908], ["Te", "2a", 0, 0.2559, 0], ["Se", "2b", 0, 0.7636, 0.5], ["Se", "4c", 0.25, 0.2647, 0.746]], "relaxed_in": "r²SCAN", "starting_structure": "a calculated one from the Open Quantum Materials Database"}, "ground_state": {"method": "r²SCAN", "program": "our DFT code", "energy_above_hull_meV_per_atom": 16, "magnetic_order": "none"}, "notes_on_the_results": {"notes": ["VASP then ran DD-RSH-CAM on five of the defect's structures and on the perfect cell, with the atoms held. Those are the states that were stable in r²SCAN or might become so, and the hybrid hasn't tested any other charge. The valence-band top is the perfect cell's highest level, moved by r²SCAN's step from its k-point to the true top, and the gap of 2.7 eV is DD-RSH-CAM's by our DFT code. These values leave out spin–orbit coupling, which narrows the ground state's gap by 0.04 eV. DD-RSH-CAM's share of exact exchange falls from 100% at short range to 14% at long range, which is the inverse of the crystal's electronic permittivity, and is half way between at 0.4 Å. In our tests DD-RSH-CAM gives Cu₂O its measured gap, but makes those of CuCl, CuBr and CuI 0.5 to 0.8 eV too wide.", "As the Fermi level rises through the gap, the defect's charge goes from +2 to 0, then −1, then −2. (+2/0) lies 0.67 eV above the valence-band top and 2.03 eV below the conduction-band bottom. It takes more than one electron at once (negative U), and there the charge +1 lies 0.74 eV higher. (0/−1) lies 2.03 eV above the valence-band top and 0.67 eV below the conduction-band bottom. (−1/−2) lies 2.14 eV above the valence-band top and 0.57 eV below the conduction-band bottom.", "Counting from the valence-band top, the study from r²SCAN's energies, in HSE06's gap of 2.1 eV, has (+2/0) at 0.65 eV; (0/−1) at 1.27 eV; (−1/−2) at 1.88 eV. That puts (+2/0) 1.44 eV, (0/−1) 0.82 eV and (−1/−2) 0.21 eV below HSE06's conduction-band bottom.", "At a charge of +2, one Al atom nearby moves 1.1 Å away from the site, and then has 3 Se at 2.36 to 2.40 Å and 1 Cu at 2.75 Å, while one other Al atom moves 1.1 Å away from the site. At a charge of 0, its 2 nearest Cu (at first 2.55 Å away) move about 0.45 Å outwards, and its 2 nearest Al (at first 2.60 Å away) move about 0.55 Å inwards. At a charge of −1, with one unpaired electron and 64% of the atoms' spin on two Al, two Cu and one Se, one Cu atom nearby moves 1.6 Å towards the site, and then has 1 Cu at 2.40 Å, 2 Al at 2.48 to 2.63 Å and 1 Se at 2.72 Å, while one other Cu atom moves 1.3 Å towards the site. At a charge of −2, one Cu atom nearby moves 1.7 Å towards the site, and then has 2 Al at 2.37 to 2.61 Å, 1 Cu at 2.39 Å and 1 Se at 2.79 Å, while one other Cu atom moves 1.4 Å towards the site.", "The charge −1 is stable by only 0.06 eV, which is within this method's error, so it may not be stable at all."]}, "run_times": {"this_property": ["Our DFT code, r²SCAN DFPT permittivity and Born charges with their ground state (8 atoms, 128 k-points, further k-points of its own for the field's response): 5.9 min on 4 vCPUs (Intel Xeon Platinum 8259CL).", "Our DFT code, RPA@r²SCAN dielectric matrix at one q-point with its ground state (8 atoms, 4 k-points, 767 empty bands, 150 eV screening cutoff): 15 s on 16 vCPUs (AMD EPYC).", "Our DFT code, DD-RSH-CAM single point (8 atoms, 75 k-points): 78 s on 16 vCPUs (AMD EPYC).", "Our DFT code, DD-RSH-CAM's screened stand-in single point with band energies (8 atoms, 75 k-points, bands at 2 k-points): 2.5 min on 16 vCPUs (AMD EPYC).", "Our DFT code, r²SCAN single point (8 atoms, 48 k-points): 7 s on 4 vCPUs (Intel Xeon 6975P-C).", "Our DFT code, HSE06 single point with band energies (8 atoms, 75 k-points, bands at 2 k-points): 97 s on 16 vCPUs (AMD EPYC).", "Our DFT code, r²SCAN single point with band energies (8 atoms, 5×5×5 k-mesh, bands at 4 k-points): 20 s on 4 vCPUs (AMD EPYC).", "Our DFT code, r²SCAN DFPT Γ-point phonons, permittivity and Born charges with their ground state (8 atoms, 128 k-points, further k-points of its own for the field's response): 79 s on 16 vCPUs (AMD EPYC).", "pydefect, finite-size charge corrections, 18 runs: 2 to 3 s each on 4 vCPUs, summing to 39 s.", "Its runs, timed or not, include those on the perfect crystal, and the semilocal search for the defect's structures."]}}